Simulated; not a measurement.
{"formula": "AgBiP2Se6", "space_group": "R-3", "property": "band gap", "method": {"name": "HSE06, without phonons or spin–orbit coupling, but for the values that name the coupling", "program": "dft", "known_error": "In our tests on 56 compounds of Tl, Pb or Bi, HSE06 without spin–orbit coupling missed the measured gap by 0.5 eV on average, and was usually too wide."}, "notes": ["HSE06's band edges were sought on its k-mesh, at points where the ground state's bands lie at or near their edges, and where its own levels pointed to a narrower gap. So a place that symmetry doesn't fix is usually taken from those bands, and is only rough.", "The change that spin–orbit coupling makes to the gap is from HSE06 made self-consistent with it.", "HSE06's band edges weren't searched for again with the coupling, so its gap with that may really be narrower.", "In our tests on 16 gaps under 4 eV, HSE06 with the coupling was 0.2 eV narrower than measured on average, and it can be 1 eV narrower in an ionic crystal.", "Coordinates of k are in the reciprocal axes of the conventional cell."], "caution": "The crystal's structure or ground state is in some doubt; see the notes after the results.", "structure": {"cell": {"a": 6.665, "c": 40.044}, "sites": [["Ag", "6c", 0, 0, 0.0932], ["Bi", "6c", 0, 0, 0.4125], ["P", "6c", 0, 0, 0.2223], ["P", "6c", 0, 0, 0.2789], ["Se", "18f", 0.0009, 0.3746, 0.6274], ["Se", "18f", 0.0113, 0.6475, 0.8716]], "relaxed_in": "r²SCAN+rVV10", "starting_structure": "a measured one from the Crystallography Open Database"}, "values": {"band_gap_eV": 2.05, "gap_type": "indirect, but nearly direct", "valence_top_at": "near k = (0.03, 0.13, 0)", "conduction_bottom_at": "Γ", "least_direct_gap_eV": 2.06, "least_direct_gap_at": "Γ", "band_gap_with_spin_orbit_eV": 1.59, "gap_type_with_spin_orbit": "direct, or nearly so", "least_direct_gap_with_spin_orbit_eV": 1.59}, "measured": ["The measured band gap is 1.6 eV, an indirect gap, at 20 K, by optical transmission, on a thin flake, taken here to be of the form with space group R-3 (Ummah et al., Advanced Science, 2025).", "The measured least direct gap is 1.67 eV, at 20 K, by thermoreflectance, on a thin flake (Ummah et al., Advanced Science, 2025).", "A measured gap includes the effects of vibrations and of spin–orbit coupling, which usually narrow it, and an optical one is lower again by the exciton's binding. Where the gap is indirect, a value that isn't said to be direct or indirect may be the lowest direct gap.", "Measured: band gap 1.4 eV (powder, 295 K, diffuse reflectance).", "Measured: band gap 1.44 eV (single crystal, optical transmission).", "Measured: smallest direct gap 1.67 eV (20 K, micro-thermoreflectance)."], "ground_state": {"method": "r²SCAN+rVV10", "program": "dft", "energy_above_hull_meV_per_atom": 0, "band_gap_eV": 1.64, "band_gap_with_spin_orbit_eV": 1.28, "magnetic_order": "none"}, "notes_on_the_results": {"notes": ["At their nearest, the two edges' k-points lie 0.17 Å⁻¹ apart.", "The remaining notes are on the crystal's structure and ground state.", "The ground state's band edges weren't searched for again with spin–orbit coupling, so its gap with that may be too wide."]}, "run_times": {"this_property": ["HSE06 single point with band energies, 2 runs (20 atoms): 31 s (16 k-points, bands at 1 k-point) and 41 s (25 k-points, bands at 3 k-points) on 16 vCPUs (AMD EPYC).", "HSE06+SOC single point with band energies (20 atoms, 16 k-points, bands at 1 k-point): 11 min on 8 vCPUs (AMD EPYC).", "Together these used 1.7 vCPU-hours."]}}